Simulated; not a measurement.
{"film": "amorphous In–Ga–Zn oxide (In:Ga:Zn = 3:1:2)", "defect": "an oxygen vacancy", "method": "Plane-wave PAW DFT in VASP 6.6.1, with the potentials In_d, Ga_d_GW, Zn, O and H, at 450 eV, in a periodic amorphous cell of about 72 metal atoms, made self-consistent at the one k-point (¼, ¼, ¼). Each run begins with a rough one in PBEsol, which in a charged cell gives a BRMIX warning, as it starts from neutral atoms. Every run is a single point at a structure that r²SCAN relaxed in our DFT code, in a cell that a learned potential had quenched. A defect's structure is a minimum from a search about one site. It needn't be the lowest there, nor its charge the stable one. The cell has one defect for about 100 O, and a uniform background cancels any charge. Its O are matched to the perfect film's by the least movement, which also names any vacant site, and a distance from the defect is from the nearest of that site and its H. The O K edge is the absorption of X-rays by one O's 1s electron, in the dipole approximation, as the mean of three polarisations. The cell is made self-consistent, without spin, with a whole 1s electron or half of one taken from that O and from the cell, in the meta-GGA r²SCAN or LAK. With that density held, the empty levels are found at four special k-points. A line's energy is its level, plus the cost in total energy of the whole hole in the same functional, plus one constant for each method, which puts crystalline ZnO's highest peak at 537.6 eV, the median of seven published spectra, which span 1.1 eV. Lines are Gaussians, 1 eV wide at half height, and there are no vibrations or excitations of a second electron. Everything is for 528 to 548 eV. The edge is where the cross-section first reaches 0.25 Mb, the mean energy is weighted by it, and a peak is a maximum that stands out by 3% of the highest. An initial-state shift is the depth of r²SCAN's 1s level with no hole, less the mean in the perfect cell. For that, the levels of the half of the atoms that lie furthest from the defect are aligned with the perfect cell's. The O is the hydroxyl's, or at a vacancy the one within 4 Å whose level the vacancy changes most, up or down. It's compared with the O at the same site of the perfect film. A film's spectrum would be the mean over all its O. The initial-state shifts aren't corrected for the charged defect's periodic images or background. In, Ga and Zn count as bonded to O within 2.65, 2.35 and 2.5 Å, and to H within 2.45, 2.2 and 2.25, and H to O within 1.3.", "film's_making": "The film is modelled by 7 cubic, periodic and stoichiometric cells of 168 atoms, with no surface and no hydrogen of their own. A learned potential cooled each from a melt, at 10 K/ps from 1,900 to 700 K, at no pressure. 1 more of this film's cells was dropped for beginning to crystallise. r²SCAN relaxed the cells to zero pressure, though a cube keeps a shear stress of about 1 GPa, and aged them: it put a vacancy (neutral, and +2) or a proton at each O, or a hydride beside each metal atom, relaxed, undid that and relaxed again, and kept any form that was over 0.04 eV lower with no O–O or metal–metal bond. A wider search can still find lower ones. A sputtered or ALD film isn't made so, and its structure may differ.", "known_errors": "At three sites in r²SCAN with a whole hole, a 3×3×3 mesh in place of the four k-points changed the cross-section by 1% on average, and moved the edge and peaks by at most 0.1 eV, though a faint peak can come or go. No larger cell was tried, and no second code has repeated a spectrum.", "lab_check": "Six measured peaks of crystalline β-Ga₂O₃, In₂O₃ and Mg(OH)₂ were compared with our nearest ones. On the scale that we had fixed beforehand, from the highest peaks of ZnO and MgO, r²SCAN's with a whole hole were 1.0 eV off on average, or 30% of the peaks' spacing, which misses our bar of 15%. That matched different peaks of MgO, so after seeing the spectra we set the scale here on ZnO alone. On it the miss is 0.5 eV (15%) with a whole hole in either functional, which is no fresh test. Half a hole does as well on the oxides, but gives no separate first peak in the hydroxide. The heights weren't checked, and we found no measured spectrum of a film like these or of a defect.", "series": "O K edges: oxygen vacancies in amorphous In–Ga–Zn oxide (In:Ga:Zn = 3:1:2)", "cell": {"name": "cell 3, site 78", "atoms_with_no_defect": "In36 Ga12 Zn24 O96", "side_Å": 13.04, "film's_density_g/cm³": 6.19}, "charge": "+2", "metals_about_the_vacant_site_in_the_perfect_film": "InZn2", "atoms_within_4_Å_of_the_defect_or_described_below,_by_their_numbers_in_this_cell,_xyz_in_Å": "the vacant site: 0.00 0.00 0.00; O 116: 2.09 0.43 0.30; Zn 55: -1.49 -1.08 1.19; In 34: 2.03 -1.16 -1.09; O 158: -0.06 -1.39 2.32; O 140: -1.53 0.33 -2.37; Zn 71: -0.79 2.06 -1.82; O 106: -2.10 -2.09 -0.37; O 165: 0.38 -2.34 -1.99; Zn 50: 0.89 0.17 3.06; O 150: 1.59 0.12 -2.78; O 111: -2.73 0.26 1.70; In 20: 1.99 2.50 0.46; O 144: 0.95 2.78 -1.45; O 160: -1.57 2.87 -0.15; O 142: 2.65 -2.29 0.56; Ga 36: -0.80 -3.37 -0.92; Zn 62: -3.02 1.84 0.56; O 151: 1.48 2.04 2.64; Zn 63: 1.35 -2.82 1.89; In 27: -0.15 -0.71 -3.61; In 14: -3.21 -0.85 -1.90; In 32: 3.57 -0.55 1.58", "about_this_form": ["The perfect film here is a lower form of the cell, to which the search for this defect led."], "O": "atom 106", "is": "the most changed O within 4 Å", "neighbours_(and_how_many_O_each_metal_has)": "Ga at 1.90 Å (4 O), Zn at 1.96 Å (3 O), Zn at 2.08 Å (4 O), In at 2.26 Å (5 O)", "from_the_defect_Å": 2.98, "in_the_perfect_film": "Ga at 1.91 Å (4 O), Zn at 2.00 Å (4 O), Zn at 2.07 Å (4 O), In at 2.27 Å (5 O)", "moved_from_there_Å": 0.13, "initial-state_shift_in_r²SCAN_eV": 1.24, "of_which_the_change_from_the_perfect_film_eV": 0.53, "absorption_in_the_perfect_film": {"cross-section_in_Mb_at_every_0.5_eV_from_528_eV": {"r²SCAN, whole hole": "0.00 0.00 0.00 0.00 0.00 0.00 0.01 0.05 0.15 0.40 0.78 1.07 1.07 0.98 0.88 0.83 0.91 1.03 1.05 0.91 0.69 0.58 0.52 0.49 0.49 0.52 0.51 0.48 0.45 0.40 0.34 0.33 0.34 0.30 0.27 0.27 0.26 0.26 0.28 0.31 0.35", "r²SCAN, half a hole": "0.00 0.00 0.00 0.00 0.00 0.01 0.03 0.09 0.20 0.37 0.62 0.87 1.07 1.10 0.97 0.91 0.99 1.17 1.29 1.13 0.91 0.81 0.74 0.69 0.68 0.66 0.65 0.65 0.58 0.47 0.43 0.44 0.40 0.35 0.33 0.32 0.30 0.31 0.33 0.37 0.40", "LAK, whole hole": "0.00 0.00 0.00 0.00 0.00 0.00 0.01 0.06 0.19 0.46 0.85 1.04 0.97 0.90 0.84 0.83 0.91 0.99 1.00 0.87 0.65 0.54 0.51 0.48 0.48 0.52 0.50 0.47 0.44 0.38 0.33 0.32 0.32 0.28 0.26 0.26 0.26 0.26 0.28 0.31 0.35"}, "peaks_in_eV_(and_Mb)": {"r²SCAN, whole hole": "533.7 (1.10), 536.8 (1.05), 540.6 (0.53)", "r²SCAN, half a hole": "534.3 (1.12), 537.0 (1.29)", "LAK, whole hole": "533.5 (1.04), 536.8 (1.01), 540.6 (0.52)"}, "edge_eV": {"r²SCAN, whole hole": 532.24, "r²SCAN, half a hole": 532.17, "LAK, whole hole": 532.15}, "mean_energy_eV": {"r²SCAN, whole hole": 538.23, "r²SCAN, half a hole": 538.53, "LAK, whole hole": 538.19}}, "absorption_with_the_defect": {"cross-section_in_Mb_at_every_0.5_eV_from_528_eV": {"r²SCAN, whole hole": "0.00 0.00 0.00 0.00 0.00 0.00 0.00 0.01 0.06 0.22 0.62 1.08 1.24 1.20 1.11 0.92 0.85 0.88 0.95 0.90 0.75 0.65 0.58 0.51 0.46 0.44 0.45 0.47 0.44 0.41 0.39 0.34 0.29 0.27 0.27 0.26 0.25 0.28 0.30 0.32 0.34", "r²SCAN, half a hole": "0.00 0.00 0.00 0.00 0.00 0.00 0.01 0.04 0.11 0.28 0.57 0.87 1.06 1.15 1.11 1.06 1.02 1.09 1.20 1.16 1.02 0.88 0.80 0.71 0.62 0.58 0.60 0.60 0.56 0.53 0.47 0.39 0.36 0.35 0.32 0.29 0.31 0.33 0.35 0.36 0.38", "LAK, whole hole": "0.00 0.00 0.00 0.00 0.00 0.00 0.00 0.02 0.08 0.29 0.74 1.09 1.15 1.09 1.01 0.87 0.85 0.90 0.94 0.85 0.71 0.61 0.55 0.51 0.46 0.44 0.45 0.45 0.42 0.39 0.37 0.32 0.28 0.26 0.25 0.25 0.25 0.28 0.30 0.31 0.33"}, "peaks_in_eV_(and_Mb)": {"r²SCAN, whole hole": "534.0 (1.24), 537.1 (0.95)", "r²SCAN, half a hole": "534.6 (1.15), 537.1 (1.21)", "LAK, whole hole": "533.8 (1.16), 536.9 (0.94)"}, "edge_eV": {"r²SCAN, whole hole": 532.55, "r²SCAN, half a hole": 532.43, "LAK, whole hole": 532.43}, "mean_energy_eV": {"r²SCAN, whole hole": 538.25, "r²SCAN, half a hole": 538.55, "LAK, whole hole": 538.2}}, "change_from_the_perfect_film_eV": {"edge": {"r²SCAN, whole hole": 0.31, "r²SCAN, half a hole": 0.26, "LAK, whole hole": 0.28}, "mean energy": {"r²SCAN, whole hole": 0.02, "r²SCAN, half a hole": 0.02, "LAK, whole hole": 0.01}}, "run_times": ["r²SCAN ground state, with core levels and field gradients, in VASP, 2 runs (167 to 168 atoms): 605 to 640 s each on 16 vCPUs (AMD EPYC).", "r²SCAN single point with a core hole, and its absorption at that density, in VASP, 2 runs (167 to 168 atoms): 2,030 to 3,495 s each on 16 vCPUs (AMD EPYC, Intel Xeon).", "r²SCAN single point with half a core hole, and its absorption at that density, in VASP, 2 runs (167 to 168 atoms): 2,050 to 2,302 s each on 16 vCPUs (AMD EPYC, Intel Xeon).", "LAK single point with a core hole, and its absorption at that density, in VASP, 2 runs (167 to 168 atoms): 1,631 to 2,690 s each on 16 vCPUs (AMD EPYC).", "LAK ground state, with core levels and field gradients, in VASP, 2 runs (167 to 168 atoms): 810 to 1,396 s each on 16 vCPUs (AMD EPYC, Intel Xeon)."]}